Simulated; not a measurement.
{"formula": "Y3RhPt2Zn2Sn", "space_group": "Amm2", "property": "Mössbauer parameters", "of": {"nucleus": "119Sn"}, "method": {"name": "r²SCAN", "program": "dft", "known_error": "In our tests its isomer shifts missed 27 measured ones by 0.12 mm/s on average, and its splittings were typically a quarter off, and too large for tin(II)."}, "notes": ["The parameters are for atoms at rest. Velocities are for the γ ray of 23.87 keV. The splitting has the sign of eQVzz, for the excited level's tabulated quadrupole moment Q of −132 mb (Stone, IAEA, INDC(NDS)-0833, 2021).", "The isomer shift is against CaSnO₃ or SnO₂, from the density at the nucleus by a straight line that is fitted to the measured shifts of 27 sites. How well it ranks similar crystals hasn't been tested.", "Spin–orbit coupling is left out, which can move the gradients at and beside Pt and Sn. In our tests it moved some heavy elements' by next to nothing, and Bi's in Bi₂Se₃ by over half.", "Where the asymmetry is near 1, the signs and Vzz's axis say little."], "values": {"sites": {"Sn": {"isomer_shift_mm_per_s": 1.72, "quadrupole_splitting_mm_per_s": -0.21, "Vzz_1e21_V_per_m2": 2.17, "asymmetry": 0.96, "Vzz_axis": "along c"}}}, "structure": {"cell": {"a": 3.848, "b": 12.785, "c": 7.341}, "sites": [["Y", "2a", 0, 0, 0], ["Y", "4d", 0, 0.2067, 0.4009], ["Rh", "2a", 0, 0, 0.6156], ["Pt", "4e", 0.5, 0.1672, 0.1035], ["Zn", "4e", 0.5, 0.1268, 0.728], ["Sn", "2b", 0.5, 0, 0.3642]], "relaxed_in": "r²SCAN", "starting_structure": "a calculated one from the Open Quantum Materials Database"}, "ground_state": {"method": "r²SCAN", "program": "dft", "energy_above_hull_meV_per_atom": 31, "magnetic_order": "none"}, "notes_on_the_results": {"notes": ["By Löwdin's projections, Sn's valence shell holds 1.40 s and 3.07 p electrons, of which the p orbital along the axis of Vzz holds 1.02 electrons, and the two across it 1.02 each on average. These counts move charge from anions to cations, so they compare only between sites with like neighbours, and to about 0.03 electron. In our tests an imbalance of under 0.2 electron followed the gradient poorly. In a few test crystals an s electron was worth about +3.6 mm/s of shift, and a p electron −0.4."]}, "run_times": {"this_property": ["r²SCAN single point with electric field gradients, 2 runs (9 atoms): 22 s (1,040 k-points) and 45 s (2,541 k-points) on 16 vCPUs (AMD EPYC).", "r²SCAN single point (9 atoms, 540 k-points): 54 s on 4 vCPUs (AMD EPYC).", "Together these used 21 vCPU-minutes."]}}